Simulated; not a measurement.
{"series": "O (between the sites) paired with another guest in Ru", "what_changes": "the other guest", "about": "These values are gathered from the members' own records, and the series may have further members that aren't given here. A pair of members is compared in the methods that have both. The methods disagree on it if two put it in opposite orders, each by more than any stated margin, and it's otherwise too close to tell if one is within that margin. Signs are counted likewise. A percentage is null where the mean size is within the margin. Agreement between methods doesn't show that they're right.", "quantities": [{"quantity": "the greatest binding energy among the forms calculated, positive where the two attract, in eV", "methods_and_checks": ["Plane-wave PAW DFT in VASP 6.6.1, at 0 K and with no zero-point energy, in one periodic supercell of the ideal crystal. The learned potential PET-MAD proposed starts, and r²SCAN relaxed them. PBEsol and RPBE are single points on those structures, scaled to each one's own volume, and might themselves prefer others. All three share r²SCAN's corrections for a denser k-mesh and for elastic images. Against five measured pairs of substitutional metals in Cu and Ag, r²SCAN's mean error is 0.03 eV (29%), and it missed our mark on their differences, so close members may be out of order. It binds six measured pairs with interstitial guests in Nb and Ta 8 to 80% too weakly, which met our mark for two interstitials, and missed it for an interstitial with a substitutional guest. Compounds haven't been checked. In three tests in Al and Cu, a larger cell moved r²SCAN's values by 0.001 to 0.08 eV (2 to 60%)."], "members": [{"member": "Al (in place of Ru)", "note": "r²SCAN's are 1.72 Å apart. Its own record lists doubts.", "r²SCAN": 1.227, "PBEsol": 1.206, "RPBE": 1.135}, {"member": "B (between the sites)", "note": "r²SCAN's are 4.14 Å apart. Its own record lists doubts.", "r²SCAN": 0.048, "PBEsol": 0.048, "RPBE": 0.051}, {"member": "C (between the sites)", "note": "r²SCAN's are 4.14 Å apart. Its own record lists doubts.", "r²SCAN": 0.021, "PBEsol": 0.021, "RPBE": 0.025}, {"member": "Cl (off-centre in a vacancy of Ru)", "note": "r²SCAN's are 2.18 Å apart. Its own record lists doubts.", "r²SCAN": 1.428, "PBEsol": 1.502, "RPBE": 1.404}, {"member": "Cu (in place of Ru)", "note": "r²SCAN's are 1.80 Å apart. Its own record lists doubts.", "r²SCAN": 0.525, "PBEsol": 0.537, "RPBE": 0.445}, {"member": "F (off-centre in a vacancy of Ru)", "note": "r²SCAN's are 2.15 Å apart. Its own record lists doubts.", "r²SCAN": 2.151, "PBEsol": 2.26, "RPBE": 2.048}, {"member": "H (between the sites)", "note": "r²SCAN's are 4.14 Å apart.", "r²SCAN": -0.004, "PBEsol": -0.004, "RPBE": -0.002}, {"member": "Mg (in place of Ru)", "note": "r²SCAN's are 1.79 Å apart. Its own record lists doubts.", "r²SCAN": 1.118, "PBEsol": 1.079, "RPBE": 1.017}, {"member": "Mn (in place of Ru)", "note": "r²SCAN's are 1.77 Å apart. Its own record lists doubts.", "r²SCAN": 0.908, "PBEsol": 1.081, "RPBE": 0.934}, {"member": "Mo (in place of Ru)", "note": "r²SCAN's are 1.92 Å apart.", "r²SCAN": 0.496, "PBEsol": 0.483, "RPBE": 0.467}, {"member": "N (between the sites)", "note": "r²SCAN's are 4.14 Å apart.", "r²SCAN": 0.017, "PBEsol": 0.017, "RPBE": 0.02}, {"member": "Ni (in place of Ru)", "note": "r²SCAN's are 1.75 Å apart. Its own record lists doubts.", "r²SCAN": 0.745, "PBEsol": 0.731, "RPBE": 0.62}, {"member": "O (between the sites)", "note": "r²SCAN's are 3.10 Å apart. Its own record lists doubts.", "r²SCAN": 0.449, "PBEsol": 0.418, "RPBE": 0.424}, {"member": "P (in place of Ru)", "note": "r²SCAN's are 1.67 Å apart.", "r²SCAN": 1.391, "PBEsol": 1.402, "RPBE": 1.32}, {"member": "S (in place of Ru)", "note": "r²SCAN's are 2.07 Å apart. Its own record lists doubts.", "r²SCAN": 1.249, "PBEsol": 1.344, "RPBE": 1.266}, {"member": "Si (in place of Ru)", "note": "r²SCAN's are 1.67 Å apart. Its own record lists doubts.", "r²SCAN": 1.323, "PBEsol": 1.329, "RPBE": 1.253}, {"member": "Ta (in place of Ru)", "note": "r²SCAN's are 1.94 Å apart. Its own record lists doubts.", "r²SCAN": 0.602, "PBEsol": 0.572, "RPBE": 0.56}, {"member": "Ti (in place of Ru)", "note": "r²SCAN's are 1.83 Å apart. Its own record lists doubts.", "r²SCAN": 1.051, "PBEsol": 1.05, "RPBE": 0.984}, {"member": "W (in place of Ru)", "note": "r²SCAN's are 1.92 Å apart. Its own record lists doubts.", "r²SCAN": 0.378, "PBEsol": 0.359, "RPBE": 0.357}], "agreement": {"margin": 0.02, "all methods": {"on_each_member's_sign": {"agree": 17, "disagree": 0, "too_close_to_tell": 2}, "on_each_pair's_order": {"agree": 166, "disagree": 2, "too_close_to_tell": 3}}, "PBEsol against r²SCAN": {"on_each_member's_sign": {"agree": 17, "disagree": 0, "too_close_to_tell": 2}, "on_each_pair's_order": {"agree": 167, "disagree": 1, "too_close_to_tell": 3}, "mean_difference": 0.0164, "mean_absolute_difference_as_percent_of_the_mean_size": 4.3, "mean_absolute_difference_in_changes_between_members_as_percent_of_their_mean_size": 8.2}, "RPBE against r²SCAN": {"on_each_member's_sign": {"agree": 17, "disagree": 0, "too_close_to_tell": 2}, "on_each_pair's_order": {"agree": 168, "disagree": 1, "too_close_to_tell": 2}, "mean_difference": -0.0418, "mean_absolute_difference_as_percent_of_the_mean_size": 6.0, "mean_absolute_difference_in_changes_between_members_as_percent_of_their_mean_size": 7.8}}}, {"quantity": "the binding energy of the closest form calculated (r²SCAN's lowest of any within 0.15 Å of the least distance), positive where the two attract, in eV", "methods_and_checks": ["Plane-wave PAW DFT in VASP 6.6.1, at 0 K and with no zero-point energy, in one periodic supercell of the ideal crystal. The learned potential PET-MAD proposed starts, and r²SCAN relaxed them. PBEsol and RPBE are single points on those structures, scaled to each one's own volume, and might themselves prefer others. All three share r²SCAN's corrections for a denser k-mesh and for elastic images. Against five measured pairs of substitutional metals in Cu and Ag, r²SCAN's mean error is 0.03 eV (29%), and it missed our mark on their differences, so close members may be out of order. It binds six measured pairs with interstitial guests in Nb and Ta 8 to 80% too weakly, which met our mark for two interstitials, and missed it for an interstitial with a substitutional guest. Compounds haven't been checked. In three tests in Al and Cu, a larger cell moved r²SCAN's values by 0.001 to 0.08 eV (2 to 60%)."], "members": [{"member": "Al (in place of Ru)", "note": "r²SCAN's are 1.72 Å apart. Its own record lists doubts.", "r²SCAN": 1.227, "PBEsol": 1.206, "RPBE": 1.135}, {"member": "B (between the sites)", "note": "r²SCAN's are 1.55 Å apart. Its own record lists doubts.", "r²SCAN": -1.228, "PBEsol": -1.154, "RPBE": -1.17}, {"member": "C (between the sites)", "note": "r²SCAN's are 2.19 Å apart. Its own record lists doubts.", "r²SCAN": -1.503, "PBEsol": -1.509, "RPBE": -1.424}, {"member": "Cl (off-centre in a vacancy of Ru)", "note": "r²SCAN's are 2.18 Å apart. Its own record lists doubts.", "r²SCAN": 1.428, "PBEsol": 1.502, "RPBE": 1.404}, {"member": "Cu (in place of Ru)", "note": "r²SCAN's are 1.80 Å apart. Its own record lists doubts.", "r²SCAN": 0.525, "PBEsol": 0.537, "RPBE": 0.445}, {"member": "F (off-centre in a vacancy of Ru)", "note": "r²SCAN's are 2.15 Å apart. Its own record lists doubts.", "r²SCAN": 2.151, "PBEsol": 2.26, "RPBE": 2.048}, {"member": "H (between the sites)", "note": "r²SCAN's are 2.05 Å apart.", "r²SCAN": -0.186, "PBEsol": -0.213, "RPBE": -0.176}, {"member": "Mg (in place of Ru)", "note": "r²SCAN's are 1.79 Å apart. Its own record lists doubts.", "r²SCAN": 1.118, "PBEsol": 1.079, "RPBE": 1.017}, {"member": "Mn (in place of Ru)", "note": "r²SCAN's are 1.77 Å apart. Its own record lists doubts.", "r²SCAN": 0.908, "PBEsol": 1.081, "RPBE": 0.934}, {"member": "Mo (in place of Ru)", "note": "r²SCAN's are 1.92 Å apart.", "r²SCAN": 0.496, "PBEsol": 0.483, "RPBE": 0.467}, {"member": "N (between the sites)", "note": "r²SCAN's are 2.23 Å apart.", "r²SCAN": -1.083, "PBEsol": -1.157, "RPBE": -1.003}, {"member": "Ni (in place of Ru)", "note": "r²SCAN's are 1.75 Å apart. Its own record lists doubts.", "r²SCAN": 0.745, "PBEsol": 0.731, "RPBE": 0.62}, {"member": "O (between the sites)", "note": "r²SCAN's are 1.95 Å apart. Its own record lists doubts.", "r²SCAN": -2.186, "PBEsol": -2.228, "RPBE": -2.026}, {"member": "P (in place of Ru)", "note": "r²SCAN's are 1.67 Å apart.", "r²SCAN": 1.391, "PBEsol": 1.402, "RPBE": 1.32}, {"member": "S (in place of Ru)", "note": "r²SCAN's are 2.07 Å apart. Its own record lists doubts.", "r²SCAN": 1.249, "PBEsol": 1.344, "RPBE": 1.266}, {"member": "Si (in place of Ru)", "note": "r²SCAN's are 1.67 Å apart. Its own record lists doubts.", "r²SCAN": 1.323, "PBEsol": 1.329, "RPBE": 1.253}, {"member": "Ta (in place of Ru)", "note": "r²SCAN's are 1.94 Å apart. Its own record lists doubts.", "r²SCAN": 0.602, "PBEsol": 0.572, "RPBE": 0.56}, {"member": "Ti (in place of Ru)", "note": "r²SCAN's are 1.83 Å apart. Its own record lists doubts.", "r²SCAN": 1.051, "PBEsol": 1.05, "RPBE": 0.984}, {"member": "W (in place of Ru)", "note": "r²SCAN's are 1.92 Å apart. Its own record lists doubts.", "r²SCAN": 0.378, "PBEsol": 0.359, "RPBE": 0.357}], "agreement": {"margin": 0.02, "all methods": {"on_each_member's_sign": {"agree": 19, "disagree": 0}, "on_each_pair's_order": {"agree": 166, "disagree": 2, "too_close_to_tell": 3}}, "PBEsol against r²SCAN": {"on_each_member's_sign": {"agree": 19, "disagree": 0}, "on_each_pair's_order": {"agree": 167, "disagree": 1, "too_close_to_tell": 3}, "mean_difference": 0.0141, "mean_absolute_difference_as_percent_of_the_mean_size": 4.0, "mean_absolute_difference_in_changes_between_members_as_percent_of_their_mean_size": 5.3}, "RPBE against r²SCAN": {"on_each_member's_sign": {"agree": 19, "disagree": 0}, "on_each_pair's_order": {"agree": 169, "disagree": 1, "too_close_to_tell": 1}, "mean_difference": -0.0208, "mean_absolute_difference_as_percent_of_the_mean_size": 6.0, "mean_absolute_difference_in_changes_between_members_as_percent_of_their_mean_size": 6.8}}}]}